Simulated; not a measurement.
{"molecule": "Ir(PH3)", "what": "How (phosphine)iridium ionises, takes up an electron and breaks into ions, in the gas", "formula": "H3IrP", "ligands": {"PH3": "phosphine"}, "about": "Each species is calculated as one molecule in vacuum, in its lowest form found. Molecules are chosen to fill series, and some have never been made.", "series": ["The ions of M(PH3), in the gas", "The ions of IrL (L neutral), in the gas", "Ions by the loss of PH3 from M(PH3), in the gas", "Ions by the loss of L from IrL (L neutral), in the gas"], "method": {"program": "PySCF 2.15.1, with density fitting. Our own code converges most of its orbitals, by direct minimisation, moves the atoms, and does some of its sums in a faster order.", "structures": "Relaxed in ωB97X-D3(BJ) and def2-TZVP (def2-SVP on C and H past 12 atoms), with core potentials beyond Kr, and with diffuse s and p functions for an anion. Differences of its forces gave the harmonic vibrations. Hirshfeld's charges and spins rest on spherical, spin-restricted Hartree–Fock atoms in their ground configurations, with fractional fillings.", "search": "A neutral's shapes, conformers and spins were searched with the learned potential OrbMol-v2, and then with DFT. Each ion was relaxed in its likely spins, first in def2-SVP, from the neutral's structure, from forms that the potential proposed and, with up to 8 atoms, from stretched and bent ones. It's the lowest form that any start reached, even if its bonds changed. Other isomers weren't searched for, and may lie lower.", "energies": "Differences of single points on those structures, with all electrons and scalar relativity (X2C), in x2c-TZVPPall with diffuse s, p and d functions (on H, x2c-TZVPall with a diffuse s). Each electronic state is the lowest found in ωB97X-D3(BJ), and the other methods start from it. Open shells are unrestricted, and so is a singlet where that was found to lower it. The main method is ωB97M-V, whose VV10 term is added after convergence, and B2GP-PLYP is a double hybrid. Each species has the spin that is lowest in ωB97M-V, unless all three other functionals put another lower. PBE0, and r²SCAN more so, tend to spread a hole or an extra electron too widely, which makes such ions too stable. An anion counts only if it holds its electron, in ωB97M-V and at its own structure, since the energy of one that doesn't depends on the basis.", "CCSD(T)": "On BHandHLYP's determinant of the same state, in x2c-QZVPPall with diffuse s to f functions (on H, x2c-TZVPPall with diffuse s and p). The empty orbitals are cut to the natural ones with fillings over about 10⁻⁴, and MP2 adds the rest. The valence is correlated, with the outer core of groups 1 to 12 and the filled d shell of groups 13 and 14. It isn't extrapolated to a complete basis.", "shared_terms": "Every method's value includes the same spin–orbit shift, from two-component X2C with Boettger's screening, in a split-valence basis, with 30% exact and 70% non-collinear Slater exchange, whose spin part is scaled where a transition metal's spin would otherwise change. In tests that scaling itself lowered a state by up to 0.14 eV (2% of an ionisation energy), and which states had it isn't recorded. The shift can also miss much of a degenerate level's lowering, which matters most in small radicals of heavy metals. Adiabatic values and thresholds are for 0 K, with the same unscaled zero-point energies. Vertical ones have none. An affinity is positive where the anion lies below the neutral.", "neutrals_whose_search_was_refined_in_PBE0-D3(BJ)_in_dft": ["PH3"]}, "checks_against_measurements": ["On 24 measured vertical ionisation energies of transition metals' compounds (d⁰ and d¹⁰ halides and oxides, metallocenes and two carbonyls), ωB97M-V is off by a mean of 0.22 eV (2.3%), which passes the limit of 5% that was set beforehand, as do its trends. It had no case like this one, so this counts as unchecked.", "On 23 measured adiabatic ionisation energies of transition metals' compounds (small oxides, carbonyls, Cp compounds and three monofluorides), ωB97M-V is off by a mean of 0.22 eV (2.9%), which passes the limit of 5% that was set beforehand, as do its trends. It had no case like this one, so this counts as unchecked.", "On 36 measured adiabatic electron affinities of transition metals' compounds (mostly oxides and carbonyls, with only two halides), ωB97M-V is off by a mean of 0.20 eV (9.8%), which passes the limit of 12% that was set beforehand, as do its trends. It had no case like this one, so this counts as unchecked.", "On 14 measured vertical detachment energies (two thirds of them of metal halides' closed-shell anions), ωB97M-V is off by a mean of 0.13 eV (2.7%), but that is too few to judge. It gave no value for 1 more. Its mean signed error is -2.0%, and its largest is 0.22 eV. Its differences between related molecules are 17% off, and 5 of the 5 that are clearly not zero have the right sign. The other methods' mean errors are PBE0-D3(BJ) 11.1% on 14, r²SCAN-D4 15.0% on 14, B2GP-PLYP-D3(BJ) 5.4% on 14, CCSD(T) 1.2% on 14.", "On 16 measured thresholds of dissociative ionisation (of halomethanes, three hydrides and three carbonyls), ωB97M-V is off by a mean of 0.25 eV (2.1%), which passes the limit of 3% that was set beforehand, as do its trends. It had no case like this one, so this counts as unchecked.", "Vertical affinities and the other thresholds have no check of their own."], "check_of_the_search": "120 of these molecules, of up to 25 atoms, were drawn at random and calculated again from other starts, with twice the search. Of 63 main-group ones, 59 kept their ionisation energies and adiabatic affinity within 0.05 eV (about 0.5% of an ionisation energy), and in 1 a value changed by over 0.2 eV or only one search found the ion. Of 57 with a transition metal, 54 kept their ionisation energies and adiabatic affinity within 0.05 eV (about 0.5% of an ionisation energy), and in none a value changed by over 0.2 eV or only one search found the ion.", "check_in_a_second_code": "Psi4 1.11 repeated ωB97M-V's single points for 56 small molecules drawn at random, from its own first guess and with no search for the electronic state. Of 99 adiabatic ionisation energies and affinities, 88 agree within 0.02 eV (about 0.2% of an ionisation energy, or 1% of an affinity), and 9 differ by over 0.1 eV. In 8 of those Psi4's total energies are the higher, as they would be if it stopped in a higher state. The median difference is 0.3 meV. ", "doubts": ["Some of these results are doubtful; see the notes after them."], "ionisation": {"vertical_ionisation_energy": {"eV": {"ωB97M-V": 7.4, "PBE0-D3(BJ)": 7.42, "r²SCAN-D4": 7.51, "B2GP-PLYP-D3(BJ)": 7.61, "CCSD(T)": 7.61}, "agreement": "They agree on its sign, and span 0.21 eV (3% of ωB97M-V's).", "of_which_eV": {"spin–orbit": -0.05}}, "adiabatic_ionisation_energy": {"eV": {"ωB97M-V": 7.26, "PBE0-D3(BJ)": 7.32, "r²SCAN-D4": 7.44, "B2GP-PLYP-D3(BJ)": 7.49, "CCSD(T)": 7.49}, "agreement": "They agree on its sign, and span 0.23 eV (3% of ωB97M-V's).", "of_which_eV": {"zero-point": 0.03, "spin–orbit": -0.06}}, "the_ion's_relaxation_from_the_neutral's_structure_in_ωB97M-V_eV": -0.16, "the_orbital_that_is_emptied_in_ωB97M-V": {"percent_on": {"Ir 5d": 51, "Ir 6s": 42, "P 3p": 5}, "rms_radius_Å": 1.5, "without_that_electron_it_is_a": "triplet"}}, "attachment": {"vertical_electron_affinity": {"eV": {"ωB97M-V": 0.41, "PBE0-D3(BJ)": 0.58, "B2GP-PLYP-D3(BJ)": 0.54, "CCSD(T)": 0.6}, "of_which_eV": {"spin–orbit": 0.03}}, "anion's_vertical_detachment_energy": {"eV": {"ωB97M-V": 0.56, "PBE0-D3(BJ)": 0.73, "r²SCAN-D4": 0.85, "B2GP-PLYP-D3(BJ)": 0.7, "CCSD(T)": 0.76}, "agreement": "They agree on its sign, and span 0.29 eV (52% of ωB97M-V's).", "of_which_eV": {"spin–orbit": 0.03}}, "the_extra_electron's_orbital_in_the_relaxed_anion_in_ωB97M-V": {"percent_on": {"Ir 6s": 38, "Ir 5d": 15, "P 3s": 10, "P 3p": 10, "beyond the free atoms' filled and partly filled shells": 26}, "rms_radius_Å": 2.6, "without_that_electron_it_is_a": "doublet"}}, "breaking": {"a_threshold_is": "The least energy that an electron has to bring, for two parts at rest in their lowest forms. An ion can appear later than that, since no barrier or rate of breaking is calculated, and attachment happens only at the molecule's resonances, which aren't calculated either. A negative threshold means that the step gives out energy. To break a bond into neutrals or an ion pair, an electron usually has to excite the molecule first, which can take several eV more than the energy given. Only the breaks that are listed were calculated, and another, such as one within a ligand or the loss of H2 or HX, may need less.", "breaks": [{"parts": [{"species": "Ir", "name": "iridium atom", "spins": {"Ir": "quartet", "Ir⁺": "quintet", "Ir⁻": "triplet"}, "in_ωB97M-V_eV": {"adiabatic ionisation energy": 8.86, "adiabatic electron affinity": 1.39}}, {"species": "PH3", "name": "phosphine", "spins": {"PH3": "singlet", "PH3⁺": "doublet"}, "in_ωB97M-V_eV": {"adiabatic ionisation energy": 9.85}, "notes": ["No form of PH3⁻ was found that holds its electron and lies less than 1 eV above PH3, in ωB97X-D3(BJ) and without zero-point energy."]}], "thresholds": [{"bond dissociation energy at 0 K": "Ir(PH3) → Ir + PH3", "eV": {"ωB97M-V": 1.95, "PBE0-D3(BJ)": 2.1, "r²SCAN-D4": 2.28, "B2GP-PLYP-D3(BJ)": 2.32, "CCSD(T)": 2.18}, "agreement": "They agree on its sign, and span 0.37 eV (19% of ωB97M-V's).", "of_which_eV": {"zero-point": -0.08, "spin–orbit": -0.34}}, {"dissociative ionisation": "e⁻ + Ir(PH3) → Ir⁺ + PH3 + 2 e⁻", "eV": {"ωB97M-V": 10.81, "PBE0-D3(BJ)": 10.96, "r²SCAN-D4": 11.12, "B2GP-PLYP-D3(BJ)": 11.13, "CCSD(T)": 10.85}, "agreement": "They agree on its sign, and span 0.32 eV (3% of ωB97M-V's).", "of_which_eV": {"zero-point": -0.08, "spin–orbit": -0.28}}, {"dissociative ionisation": "e⁻ + Ir(PH3) → Ir + PH3⁺ + 2 e⁻", "eV": {"ωB97M-V": 11.8, "PBE0-D3(BJ)": 11.82, "r²SCAN-D4": 11.96, "B2GP-PLYP-D3(BJ)": 12.01, "CCSD(T)": 11.99}, "agreement": "They agree on its sign, and span 0.21 eV (2% of ωB97M-V's).", "of_which_eV": {"zero-point": -0.09, "spin–orbit": -0.34}}, {"dissociative attachment": "e⁻ + Ir(PH3) → Ir⁻ + PH3", "eV": {"ωB97M-V": 0.56, "B2GP-PLYP-D3(BJ)": 0.82}, "of_which_eV": {"zero-point": -0.08, "spin–orbit": -0.12}}, {"ion pair": "e⁻ + Ir(PH3) → Ir⁻ + PH3⁺ + e⁻", "eV": {"ωB97M-V": 10.4, "PBE0-D3(BJ)": 10.41, "r²SCAN-D4": 10.37, "B2GP-PLYP-D3(BJ)": 10.51, "CCSD(T)": 10.33}, "agreement": "They agree on its sign, and span 0.18 eV (2% of ωB97M-V's).", "of_which_eV": {"zero-point": -0.09, "spin–orbit": -0.12}}]}], "notes": ["In ωB97M-V the lowest dissociative ionisation here is e⁻ + Ir(PH3) → Ir⁺ + PH3 + 2 e⁻, at 10.81 eV. It's the lowest in the other methods too."]}, "structures": [{"species": "Ir(PH3)", "spin": "doublet", "⟨S²⟩_in_ωB97M-V": 0.75, "spins_relaxed": ["doublet", "quartet"], "starts_relaxed": {"by the learned potential": 38, "by DFT": 10}, "in_ωB97X-D3(BJ)": {"parts": [{"part": "Ir", "count": 1, "Hirshfeld_charge_e": -0.16, "Hirshfeld_spin": 1.01}, {"part": "PH3", "count": 1, "distances_Å": {"Ir–P": 2.101}, "Hirshfeld_charge_e": 0.16, "Hirshfeld_spin": -0.01}], "zero_point_energy_eV": 0.745, "harmonic_wavenumbers_cm⁻¹": "369 475 487 1076 1116 1127 2430 2464 2475", "atoms_Å": "Ir 0.000 0.000 0.000; P 0.980 1.678 -0.799; H 0.265 2.576 -1.622; H 1.554 2.627 0.076; H 2.098 1.487 -1.642"}}, {"species": "Ir(PH3)⁺", "spin": "triplet", "⟨S²⟩_in_ωB97M-V": 2.0, "spins_relaxed": ["singlet", "triplet", "quintet"], "electronic_energies_of_other_low_spins_over_this_one_eV": {"singlet": {"ωB97M-V": 0.24, "PBE0-D3(BJ)": 0.25, "r²SCAN-D4": 0.24, "B2GP-PLYP-D3(BJ)": 0.26, "note": "This is a mixture of spins (⟨S²⟩ is 0.99 in ωB97M-V), so the pure singlet's gap may differ much. It's probably about twice as large."}}, "starts_relaxed": {"by the learned potential": 24, "by DFT": 7}, "in_ωB97X-D3(BJ)": {"parts": [{"part": "Ir", "count": 1, "Hirshfeld_charge_e": 0.5, "Hirshfeld_spin": 1.95}, {"part": "PH3", "count": 1, "distances_Å": {"Ir–P": 2.209}, "Hirshfeld_charge_e": 0.5, "Hirshfeld_spin": 0.05}], "zero_point_energy_eV": 0.771, "harmonic_wavenumbers_cm⁻¹": "397 564 578 1048 1118 1120 2528 2543 2546", "atoms_Å": "Ir 0.000 0.000 0.000; P 1.038 1.764 -0.830; H 0.248 2.609 -1.623; H 1.585 2.637 0.121; H 2.129 1.473 -1.661"}}, {"species": "Ir(PH3)⁻", "spin": "triplet", "⟨S²⟩_in_ωB97M-V": 2.02, "spins_relaxed": ["singlet", "triplet"], "electronic_energies_of_other_low_spins_over_this_one_eV": {"singlet": {"ωB97M-V": 0.07, "PBE0-D3(BJ)": 0.07, "r²SCAN-D4": 0.07, "B2GP-PLYP-D3(BJ)": 0.08, "note": "This is a mixture of spins (⟨S²⟩ is 1.01 in ωB97M-V), so the pure singlet's gap may differ much. It's probably about twice as large."}}, "starts_relaxed": {"by the learned potential": 20, "by DFT": 7}, "in_ωB97X-D3(BJ)": {"parts": [{"part": "Ir", "count": 1, "Hirshfeld_charge_e": -0.8, "Hirshfeld_spin": 1.91}, {"part": "PH3", "count": 1, "distances_Å": {"Ir–P": 2.121}, "Hirshfeld_charge_e": -0.2, "Hirshfeld_spin": 0.09}], "zero_point_energy_eV": 0.715, "harmonic_wavenumbers_cm⁻¹": "438 448 449 1074 1140 1143 2263 2264 2311", "atoms_Å": "Ir 0.000 0.000 0.000; P 1.000 1.692 -0.798; H 0.355 2.666 -1.629; H 1.620 2.694 0.018; H 2.137 1.596 -1.666"}}], "notes_on_the_results": {"doubts": ["The spin–orbit shift, which is only rough for a transition metal's ions, is 0.34 eV for e⁻ + Ir(PH3) → Ir + PH3⁺ + 2 e⁻ (and over 0.3 eV for 1 more threshold).", "The singlet of Ir(PH3)⁻ lies too close to its triplet to be sure of its spin.", "The methods disagree on the spin of Ir⁺: the triplet is lower in ωB97M-V, by up to 0.13 eV. The relaxed Ir⁺ is taken as the quintet in every method."]}, "run_times": ["search over shapes, conformers and spins, with the learned potential OrbMol-v2 (5 atoms): 16 s on 4 vCPUs (Intel Xeon).", "ωB97X-D3(BJ) relaxations of a neutral species, with its vibrations, and its single points in four functionals and with spin–orbit coupling, and its ions at that structure, its Hartree–Fock orbitals and its dipole in small fields, in PySCF, 3 runs (1 to 5 atoms): 26 to 653 s each on 4 vCPUs (AMD EPYC).", "CCSD(T) in a quadruple-zeta basis, in PySCF, 3 runs (5 atoms): 161 to 412 s each on 8 vCPUs (AMD EPYC).", "search over the ions' shapes, conformers and spins, with the learned potential OrbMol-v2, 2 runs (4 to 5 atoms): 14 to 22 s each on 4 vCPUs (AMD EPYC).", "ωB97X-D3(BJ) relaxations of a cation, with its vibrations, and its single points in four functionals and with spin–orbit coupling, in PySCF, 3 runs (1 to 5 atoms): 25 to 311 s each on 4 vCPUs (AMD EPYC).", "ωB97X-D3(BJ) relaxations of an anion, with its vibrations, and its single points in four functionals and with spin–orbit coupling, in PySCF, 2 runs (1 to 5 atoms): 156 to 401 s each on 4 vCPUs (AMD EPYC, Intel Xeon).", "CCSD(T) in a quadruple-zeta basis, in PySCF, 5 runs (1 to 4 atoms): 8 to 87 s each on 4 vCPUs (AMD EPYC).", "ωB97X-D3(BJ) relaxations of an anion, in PySCF (4 atoms): 18 s on 4 vCPUs (AMD EPYC)."]}